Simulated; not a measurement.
{"formula": "BaSrCaFeO6", "space_group": "F-43m", "property": "plasma frequency and Fermi velocity", "method": {"name": "r²SCAN+U (U = 2.5 eV on Fe)", "program": "The DFT code and BoltzTraP2 26.3.1", "known_error": "In our tests on 28 metals, its plasma frequencies missed the measured ones by 13% in the median and were mostly too high, most of all in the magnets Fe and FeSn, at 1.7 and 2.6 times the measured."}, "notes": ["BoltzTraP2 interpolated the bands from 72 irreducible k-points. The sums over the Fermi surface are at 300 K, without spin–orbit coupling. The plasma frequency is Drude's, unscreened. All electrons are taken to have one mean free path λ, which isn't calculated. Correlations that make electrons heavier are left out.", "These figures depend on the U, and this method can leave a real Mott insulator metallic.", "These are the figures of the magnetic order that is given, and can change much with that order.", "The remaining notes are on the crystal's structure and ground state.", "r²SCAN+U can choose the wrong magnetic order, or give one to a crystal that really has none."], "caution": "The crystal's structure or ground state is in some doubt; see the notes after the results.", "values": {"plasma_frequency_eV": 1.65, "rms_fermi_velocity_1e5_m_per_s": 1.87, "resistivity_times_mean_free_path_1e-16_ohm_m2": 35.7, "spin_polarisation_of_current_percent": -100}, "structure": {"cell": {"a": 8.15}, "sites": [["Ba", "4a", 0, 0, 0], ["Sr", "4b", 0.5, 0.5, 0.5], ["Ca", "4c", 0.25, 0.25, 0.25], ["Fe", "4d", 0.75, 0.75, 0.75], ["O", "24g", 0.5243, 0.25, 0.25]], "relaxed_in": "r²SCAN+U (U = 2.5 eV on Fe)", "starting_structure": "a calculated one from the Materials Project"}, "ground_state": {"method": "r²SCAN+U", "program": "dft", "energy_above_hull_meV_per_atom": 98, "magnetic_order": "ferromagnetic"}, "notes_on_the_results": {"notes": ["The mean plasma frequency is 0.00 eV for the majority spin and 1.65 eV for the minority spin, which add in squares. In these sums the two spins have 0.00 and 0.40 states per eV and atom. With one relaxation time, the current's spin polarisation is 100%, in favour of the minority spin.", "The remaining notes are on the crystal's structure and ground state.", "The Fe ions lie on a symmetry axis and, by a rough count from the net moment, may have their d level partly filled. Uniform strains that split it led to no clearly lower state, but no run started from a Jahn–Teller distortion that alternates from ion to ion. So r²SCAN+U could have missed a gap that needs such a distortion, or an order of the orbitals or charges.", "The crystal comes out as a metal with its U, which suits insulators: a U favours moments, and an order of charges or orbitals that would open a gap can be missed."]}, "run_times": {"this_property": ["r²SCAN+U single point with band energies, 3 runs (10 atoms, 1,024 k-points, spin-polarised): from 18 s (bands at 72 k-points) to 50 s (bands at 320 k-points) on 16 vCPUs (AMD EPYC), summing to 87 s.", "BoltzTraP2, band interpolation and Boltzmann transport, 2 runs (10 atoms, 9 bands): 4 s (29 irreducible k-points) and 5 s (72 irreducible k-points) on 4 vCPUs (AMD EPYC).", "Together these used 24 vCPU-minutes."]}}